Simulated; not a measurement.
{"series": "Permittivity and gap: anatase TiO₂ with n times 4 Sb for Ti and 1 Ti vacancy, in the lowest arrangement found, stress-free", "what_changes": "the share", "about": "These values are gathered from the members' own records, and the series may have further members that aren't given here. A pair of members is compared in the methods that have both. The methods disagree on it if two put it in opposite orders, each by more than any stated margin, and it's otherwise too close to tell if one is within that margin. Signs are counted likewise. A percentage is null where the mean size is within the margin. Agreement between methods doesn't show that they're right.", "quantities": [{"quantity": "1000 over the mean static permittivity", "methods_and_checks": [{"for": ["n = 0"], "about": "DFT in VASP at 0 K, in small ordered cells, from structures that the learned potential PET-MAD proposed. Each functional has its own relaxations. A ferroelectric cell's permittivity is that of one frozen domain. So a dopant or strain that makes it more polar can lower it here, and yet raise it at room temperature, by bringing the Curie point nearer. No such permittivity has a check against measurements. Of the checks against measurements that bear on such cells, r²SCAN+rVV10 passed 1 and missed 2, as the members' records say."}, {"for": ["n = 1 in 16 formula units, Ti₁₁Sb₄O₃₂", "n = 1 in 12 formula units, Ti₇Sb₄O₂₄"], "about": "DFT in VASP at 0 K, in small ordered cells, from structures that the learned potential PET-MAD proposed. Each functional has its own relaxations. A ferroelectric cell's permittivity is that of one frozen domain. So a dopant or strain that makes it more polar can lower it here, and yet raise it at room temperature, by bringing the Curie point nearer. No such permittivity has a check against measurements. Of the checks against measurements that bear on such cells, r²SCAN+rVV10 passed 1 and missed 3, as the members' records say. It missed the check of changes with doping and alloying. A doped cell is one arrangement in one shape of cell, either of which can decide the sign of a change."}], "members": [{"member": "n = 0", "r²SCAN+rVV10": 21.0, "PBEsol": 19.3, "LDA": 22.4}, {"member": "n = 1 in 16 formula units, Ti₁₁Sb₄O₃₂", "note": "By formal charges, its ions' shifts give a polarisation in µC/cm² of 1.4 in r²SCAN+rVV10, 1.6 in PBEsol and 1.5 in the LDA.", "r²SCAN+rVV10": 35.8, "PBEsol": 32.3, "LDA": 37.8}, {"member": "n = 1 in 12 formula units, Ti₇Sb₄O₂₄", "note": "By formal charges, its ions' shifts give a polarisation in µC/cm² of 3 in r²SCAN+rVV10, 3 in PBEsol and 2.9 in the LDA.", "r²SCAN+rVV10": 49.7, "PBEsol": 47.5, "LDA": 51.9}], "agreement": {"margin": 0.5, "all methods": {"on_each_member's_sign": {"agree": 3, "disagree": 0}, "on_each_pair's_order": {"agree": 3, "disagree": 0}}, "PBEsol against r²SCAN+rVV10": {"on_each_member's_sign": {"agree": 3, "disagree": 0}, "on_each_pair's_order": {"agree": 3, "disagree": 0}, "mean_difference": -2.47, "mean_absolute_difference_as_percent_of_the_mean_size": 6.9, "mean_absolute_difference_in_changes_between_members_as_percent_of_their_mean_size": 6.3}, "LDA against r²SCAN+rVV10": {"on_each_member's_sign": {"agree": 3, "disagree": 0}, "on_each_pair's_order": {"agree": 3, "disagree": 0}, "mean_difference": 1.87, "mean_absolute_difference_as_percent_of_the_mean_size": 5.3, "mean_absolute_difference_in_changes_between_members_as_percent_of_their_mean_size": 2.8}}}, {"quantity": "the permittivity between fields of ±1 MV/cm along the most polarisable axis", "methods_and_checks": [{"for": ["n = 0"], "about": "DFT in VASP at 0 K, in small ordered cells, from structures that the learned potential PET-MAD proposed. Each functional has its own relaxations. Of the checks against measurements that bear on such cells, r²SCAN+rVV10 passed none and missed 1, as the members' records say."}, {"for": ["n = 1 in 16 formula units, Ti₁₁Sb₄O₃₂", "n = 1 in 12 formula units, Ti₇Sb₄O₂₄"], "about": "DFT in VASP at 0 K, in small ordered cells, from structures that the learned potential PET-MAD proposed. Each functional has its own relaxations. Of the checks against measurements that bear on such cells, r²SCAN+rVV10 passed none and missed 1, as the members' records say. A doped cell is one arrangement in one shape of cell, either of which can decide the sign of a change."}], "members": [{"member": "n = 0", "r²SCAN+rVV10": 57.3, "PBEsol": 62.6, "LDA": 53.1}, {"member": "n = 1 in 16 formula units, Ti₁₁Sb₄O₃₂", "r²SCAN+rVV10": 36.5, "PBEsol": 41.1, "LDA": 33.4}, {"member": "n = 1 in 12 formula units, Ti₇Sb₄O₂₄", "r²SCAN+rVV10": 24.4, "PBEsol": 25.6, "LDA": 22.8}], "agreement": {"margin": 1.6, "all methods": {"on_each_member's_sign": {"agree": 3, "disagree": 0}, "on_each_pair's_order": {"agree": 3, "disagree": 0}}, "PBEsol against r²SCAN+rVV10": {"on_each_member's_sign": {"agree": 3, "disagree": 0}, "on_each_pair's_order": {"agree": 3, "disagree": 0}, "mean_difference": 3.7, "mean_absolute_difference_as_percent_of_the_mean_size": 9.4, "mean_absolute_difference_in_changes_between_members_as_percent_of_their_mean_size": 12.5}, "LDA against r²SCAN+rVV10": {"on_each_member's_sign": {"agree": 3, "disagree": 0}, "on_each_pair's_order": {"agree": 3, "disagree": 0}, "mean_difference": -2.97, "mean_absolute_difference_as_percent_of_the_mean_size": 7.5, "mean_absolute_difference_in_changes_between_members_as_percent_of_their_mean_size": 7.9}}}, {"quantity": "the gap, in eV", "methods_and_checks": [{"for": ["n = 0"], "about": "DFT in VASP at 0 K, in small ordered cells, from structures that the learned potential PET-MAD proposed. Each functional has its own relaxations, but for the hybrids and any G₀W₀, which are on the r²SCAN+rVV10 structures. Of the checks against measurements that bear on such cells, HSE06 passed 1 and missed none, as the members' records say."}, {"for": ["n = 1 in 16 formula units, Ti₁₁Sb₄O₃₂", "n = 1 in 12 formula units, Ti₇Sb₄O₂₄"], "about": "DFT in VASP at 0 K, in small ordered cells, from structures that the learned potential PET-MAD proposed. Each functional has its own relaxations, but for the hybrids and any G₀W₀, which are on the r²SCAN+rVV10 structures. Of the checks against measurements that bear on such cells, HSE06 passed 1 and missed none, as the members' records say. A doped cell is one arrangement in one shape of cell, either of which can decide the sign of a change."}], "members": [{"member": "n = 0", "r²SCAN+rVV10": 2.55, "PBEsol": 2.14, "LDA": 2.11, "HSE06": 3.69, "dielectric-dependent hybrid": 3.5, "G₀W₀": 3.91}, {"member": "n = 1 in 16 formula units, Ti₁₁Sb₄O₃₂", "r²SCAN+rVV10": 2.95, "PBEsol": 2.56, "LDA": 2.57, "HSE06": 4.16, "dielectric-dependent hybrid": 4.24}, {"member": "n = 1 in 12 formula units, Ti₇Sb₄O₂₄", "r²SCAN+rVV10": 3.12, "PBEsol": 2.73, "LDA": 2.74, "HSE06": 4.34, "dielectric-dependent hybrid": 4.55}], "agreement": {"margin": 0.02, "all methods": {"on_each_member's_sign": {"agree": 3, "disagree": 0}, "on_each_pair's_order": {"agree": 3, "disagree": 0}}, "PBEsol against r²SCAN+rVV10": {"on_each_member's_sign": {"agree": 3, "disagree": 0}, "on_each_pair's_order": {"agree": 3, "disagree": 0}, "mean_difference": -0.397, "mean_absolute_difference_as_percent_of_the_mean_size": 13.8, "mean_absolute_difference_in_changes_between_members_as_percent_of_their_mean_size": 3.5}, "LDA against r²SCAN+rVV10": {"on_each_member's_sign": {"agree": 3, "disagree": 0}, "on_each_pair's_order": {"agree": 3, "disagree": 0}, "mean_difference": -0.4, "mean_absolute_difference_as_percent_of_the_mean_size": 13.9, "mean_absolute_difference_in_changes_between_members_as_percent_of_their_mean_size": 10.5}, "HSE06 against r²SCAN+rVV10": {"on_each_member's_sign": {"agree": 3, "disagree": 0}, "on_each_pair's_order": {"agree": 3, "disagree": 0}, "mean_difference": 1.19, "mean_absolute_difference_as_percent_of_the_mean_size": 41.4, "mean_absolute_difference_in_changes_between_members_as_percent_of_their_mean_size": 14.0}, "dielectric-dependent hybrid against r²SCAN+rVV10": {"on_each_member's_sign": {"agree": 3, "disagree": 0}, "on_each_pair's_order": {"agree": 3, "disagree": 0}, "mean_difference": 1.22, "mean_absolute_difference_as_percent_of_the_mean_size": 42.6, "mean_absolute_difference_in_changes_between_members_as_percent_of_their_mean_size": 84.2}}}]}